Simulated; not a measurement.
{"material": "amorphous SiO₂/largely crystalline HfO₂ with an oxide layer of 75% U and 25% Yb", "family": "dipole layers between amorphous silica and largely crystalline hafnia", "design": {"dopant": "U", "codopant": "Yb", "share": 25}, "added_cations_1e14_per_cm2": {"U": 5.44, "Yb": 1.81}, "method": "Learned potentials made this structure. NEP89 quenched the two films, and PET-MAD relaxed them, and then, with every mass set to 25 u, melted the middle of the stack at 5000 K, held it at 3200 K for 4.5 ps, cooled it to 1400 K in 9 ps and then to 100 K, and relaxed it. r²SCAN in VASP at 420 eV (PAW, Γ point, dipole correction) then relaxed it for up to 12 steps, towards 0.12 eV/Å. Atoms tagged 0 stayed where the potentials put them, and those tagged 2 moved as one body. A threshold shift is the vacuum step of a blank, which is the same stack with a layer of HfO₂, less this stack's. The learned potential is poor for open 4f shells, so it melted Lu in place of Yb, and only the DFT relaxation tells the two apart. There Yb is trivalent, with its 4f electrons held in the core, so their levels are left out of the gap. Our DFT code has no PAW file of Eu, Gd or Yb with 4f in the core, so VASP calculated these cells. The undoped ones are our DFT code's.", "check_against_measurements": "This method missed its check: for six elements, differences between mean shifts were 0.32 V off, where 0.25 was allowed and predicting no change gives 0.44. That supports a large change's direction, and not its size. The other quantities are unchecked. No measured shift was compared for U. No measured shift was compared for Yb.", "limits": "There is no silicon channel, gate metal or fixed charge, and the layer was put at the interface by hand. The potentials have no explicit long-range electrostatics. PET-MAD's energies favour large dipoles more than r²SCAN's do, so it probably exaggerates differences between layers. The slab's free faces can set its gap. The melt's height is fixed by an assumed volume for each oxide, which the added thickness mostly repeats.", "note": "This is one small glass. Its step scatters from glass to glass by 0.6 to 1.2 V, depending on the layer, so only the mean of many is a prediction. A state's shares are of its weight inside VASP's PAW spheres, and another division would give other shares.", "zero_of_the_shifts": "The blank only adds HfO₂ to HfO₂, which should shift nothing, yet its vacuum step lies 0.26 ± 0.05 V from that of the stack with no layer, for an unknown cause. So the zero of these shifts is unsure by about that much, and those from the blank were mostly more negative than the measured ones. This layer's mean shift is negative from the blank and positive from the stack with no layer, so the calculation doesn't show which way it moves a threshold.", "threshold_shift_of_all_cells_V": {"mean": -0.079, "standard_error": 0.065, "cells": 127, "mean_from_the_stack_with_no_layer": 0.186}, "r2SCAN": {"vacuum_step_hafnia_less_silica_eV": -1.493, "slab_gap_eV": 1.351, "highest_filled_state_shares": {"O": 0.93, "Si": 0.0, "Hf": 0.05, "U": 0.01, "Yb": 0.0}, "lowest_empty_state_shares": {"O": 0.03, "Si": 0.0, "Hf": 0.0, "U": 0.97, "Yb": 0.0}, "threshold_shift_V": -0.126, "largest_force_left_eV_per_angstrom": 0.294, "dopants": {"U": {"effective_coordination_number": 4.76, "oxygen_bond_angstrom": 2.045, "share_of_its_oxygens_on_Si": 0.18, "share_of_its_oxygens_on_Hf": 0.54}, "Yb": {"effective_coordination_number": 4.36, "oxygen_bond_angstrom": 2.139, "share_of_its_oxygens_on_Si": 0.8, "share_of_its_oxygens_on_Hf": 0.3}}, "Si_O_Si_bridges": 41, "oxygens_on_one_Si": 14, "O_O_bonds": 0}, "structure_from_the_learned_potentials": {"cell_angstrom": [10.5, 10.5, 31.0], "elements": "O O O O O O Si Si O Si Si O Si Si O O O Si O O O O O Si O Si O O O O O O Si O O Si Si Si O Si O O O O Si O O O Si O O Si Si Si O Si O O O Si O Si O O O Si O O O Si O O O Hf O Hf O O Hf O O O O O Hf Hf O O O O O O Hf O Hf O O O O Hf O O O O O O Hf Hf Hf Hf O O Hf O O O Hf Hf O O O Hf O O O Hf Hf Hf O Hf O O O Hf Hf O O Hf O O O O O Hf O O U O O Yb O O U O O U O O O U O O O O O O O U Yb O O U O", "tags": "01001011010111000000111110000110010111011001010100001110001000111111111121122112221212221211211211112221111212112222212221212222212112111211211111111111111111111111111111111", "positions_angstrom": [[6.141, 8.973, 7.752], [0.682, 3.881, 13.203], [9.391, 1.949, 9.512], [10.166, 5.298, 6.706], [0.932, 8.687, 12.581], [6.963, 2.756, 8.865], [8.355, 3.23, 9.701], [2.466, 8.29, 12.842], [1.742, 6.793, 5.934], [4.781, 8.775, 10.842], [8.683, 5.002, 7.312], [8.532, 0.421, 11.492], [0.476, 0.793, 14.637], [6.068, 9.2, 17.101], [5.403, 3.307, 6.907], [3.148, 7.397, 8.111], [1.824, 9.548, 8.436], [3.17, 6.574, 6.706], [3.683, 3.306, 8.885], [4.172, 9.455, 9.502], [5.092, 0.778, 13.532], [4.73, 3.241, 15.871], [10.041, 6.335, 12.342], [3.418, 3.201, 10.478], [1.94, 0.836, 15.422], [0.199, 6.823, 6.457], [8.494, 9.266, 7.028], [4.538, 7.1, 5.978], [6.724, 8.22, 5.457], [4.35, 2.049, 11.187], [3.042, 2.545, 13.396], [7.877, 6.436, 7.091], [0.592, 8.653, 9.022], [1.929, 2.863, 11.058], [10.077, 9.801, 9.506], [9.032, 0.443, 9.952], [10.298, 7.777, 11.77], [6.406, 0.377, 14.454], [7.638, 0.006, 9.267], [6.049, 4.802, 13.019], [6.24, 9.285, 11.336], [3.407, 5.007, 6.958], [8.854, 4.558, 8.886], [2.97, 8.426, 14.391], [5.357, 8.448, 6.396], [2.17, 4.149, 15.687], [4.016, 9.436, 6.738], [5.545, 7.871, 19.621], [8.147, 7.855, 6.246], [7.968, 3.675, 6.627], [6.979, 1.038, 6.919], [7.304, 10.127, 7.74], [1.547, 2.672, 12.668], [5.109, 5.642, 10.406], [7.384, 9.939, 13.57], [4.506, 4.257, 7.874], [0.11, 7.644, 7.859], [5.345, 5.358, 8.787], [6.298, 5.327, 11.493], [3.329, 9.028, 8.186], [9.567, 7.525, 5.478], [6.842, 2.643, 7.255], [8.363, 3.578, 11.248], [0.738, 1.303, 13.097], [4.833, 7.199, 10.548], [7.71, 9.618, 12.032], [3.879, 4.707, 10.946], [5.948, 9.932, 15.677], [4.888, 5.728, 13.7], [4.504, 2.096, 12.814], [6.695, 7.636, 17.07], [0.604, 7.697, 10.326], [10.419, 3.766, 25.541], [5.07, 1.391, 21.329], [1.879, 0.019, 19.902], [10.417, 10.456, 24.016], [5.168, 9.338, 23.728], [8.627, 4.09, 16.395], [5.253, 6.792, 21.374], [5.167, 6.616, 23.529], [5.168, 4.086, 23.719], [6.915, 3.767, 25.538], [3.464, 0.246, 22.0], [8.667, 9.342, 23.723], [6.847, 3.618, 19.301], [6.917, 5.205, 24.009], [10.42, 6.572, 25.481], [10.415, 1.323, 25.492], [0.659, 8.17, 20.675], [1.666, 9.336, 23.724], [8.205, 5.518, 19.351], [5.048, 2.779, 19.688], [1.666, 7.864, 25.113], [3.508, 5.443, 21.857], [3.549, 4.155, 20.131], [8.668, 4.091, 23.727], [5.23, 5.358, 19.774], [8.724, 0.163, 20.053], [3.554, 1.212, 17.567], [5.185, 6.603, 17.991], [5.175, 1.365, 23.532], [8.667, 6.619, 23.526], [3.414, 9.012, 25.543], [6.905, 7.982, 21.719], [0.087, 4.806, 17.636], [8.987, 6.734, 15.852], [6.693, 3.472, 15.83], [1.667, 2.617, 25.117], [8.474, 6.628, 21.349], [5.167, 7.866, 25.116], [10.445, 0.113, 21.951], [6.799, 0.218, 21.858], [10.42, 5.203, 24.01], [3.418, 6.57, 25.485], [1.672, 6.614, 23.527], [10.416, 9.014, 25.54], [3.417, 10.451, 24.015], [7.0, 9.466, 20.185], [6.917, 6.573, 25.484], [6.918, 9.015, 25.541], [8.668, 1.371, 23.532], [1.629, 1.269, 21.467], [1.669, 4.084, 23.723], [7.094, 2.481, 17.612], [3.419, 3.764, 25.54], [3.418, 5.202, 24.01], [8.666, 7.869, 25.111], [5.169, 2.619, 25.114], [3.42, 1.322, 25.484], [8.902, 1.624, 21.397], [1.663, 1.364, 23.534], [7.146, 2.65, 21.049], [6.91, 5.455, 21.842], [6.918, 10.457, 24.016], [3.492, 9.166, 19.392], [0.114, 2.57, 21.257], [0.886, 2.299, 17.644], [8.668, 2.618, 25.118], [3.368, 7.9, 21.042], [5.014, 10.413, 19.967], [6.922, 1.324, 25.492], [2.461, 6.605, 12.812], [10.322, 5.854, 21.876], [1.725, 6.624, 21.474], [10.373, 7.232, 18.137], [8.604, 8.089, 19.86], [2.879, 2.575, 16.582], [7.103, 1.728, 14.977], [10.029, 10.444, 17.847], [9.259, 4.563, 12.823], [8.966, 2.881, 19.183], [9.948, 1.831, 15.443], [1.593, 5.896, 17.933], [3.181, 2.648, 21.333], [1.59, 6.834, 15.91], [8.588, 6.152, 17.48], [6.953, 9.946, 18.185], [4.513, 8.806, 17.524], [3.17, 6.881, 18.584], [3.086, 6.077, 14.642], [4.102, 6.102, 16.271], [3.588, 8.99, 11.934], [8.796, 8.446, 11.776], [3.034, 4.176, 18.178], [6.458, 5.047, 17.444], [5.546, 3.279, 13.098], [7.341, 4.734, 14.008], [9.443, 2.34, 17.371], [1.724, 9.166, 15.985], [0.043, 9.787, 14.925], [1.812, 8.926, 18.1], [10.483, 9.371, 19.313], [1.684, 5.258, 20.012]]}, "structure_after_r2SCAN": {"cell_angstrom": [10.5, 10.5, 31.0], "elements": "O O O O O O Si Si O Si Si O Si Si O O O Si O O O O O Si O Si O O O O O O Si O O Si Si Si O Si O O O O Si O O O Si O O Si Si Si O Si O O O Si O Si O O O Si O O O Si O O O Hf O Hf O O Hf O O O O O Hf Hf O O O O O O Hf O Hf O O O O Hf O O O O O O Hf Hf Hf Hf O O Hf O O O Hf Hf O O O Hf O O O Hf Hf Hf O Hf O O O Hf Hf O O Hf O O O O O Hf O O U O O Yb O O U O O U O O O U O O O O O O O U Yb O O U O", "tags": "01001011010111000000111110000110010111011001010100001110001000111111111121122112221212221211211211112221111212112222212221212222212112111211211111111111111111111111111111111", "positions_angstrom": [[6.141, 8.973, 7.752], [0.735, 3.742, 13.253], [9.391, 1.949, 9.512], [10.166, 5.298, 6.706], [0.991, 8.646, 12.627], [6.963, 2.756, 8.865], [8.356, 3.23, 9.701], [2.535, 8.264, 12.842], [1.742, 6.793, 5.934], [4.811, 8.778, 10.829], [8.683, 5.002, 7.312], [8.559, 0.401, 11.489], [0.749, 0.698, 14.696], [6.179, 9.29, 17.083], [5.403, 3.307, 6.907], [3.148, 7.397, 8.111], [1.824, 9.548, 8.436], [3.17, 6.574, 6.706], [3.683, 3.306, 8.885], [4.172, 9.455, 9.502], [5.202, 0.805, 13.505], [4.898, 3.314, 15.899], [10.134, 6.297, 12.356], [3.462, 3.188, 10.476], [2.235, 0.953, 15.425], [0.199, 6.823, 6.457], [8.494, 9.266, 7.028], [4.538, 7.1, 5.978], [6.724, 8.22, 5.457], [4.437, 2.052, 11.169], [3.165, 2.592, 13.393], [7.877, 6.436, 7.091], [0.592, 8.653, 9.022], [1.99, 2.802, 11.076], [10.077, 9.801, 9.506], [9.037, 0.442, 9.94], [10.361, 7.753, 11.79], [6.52, 0.416, 14.415], [7.638, 0.006, 9.267], [6.161, 4.818, 12.948], [6.28, 9.264, 11.342], [3.407, 5.007, 6.958], [8.854, 4.558, 8.886], [3.217, 8.368, 14.344], [5.357, 8.448, 6.396], [2.314, 4.354, 15.779], [4.016, 9.436, 6.738], [5.64, 7.994, 19.568], [8.147, 7.855, 6.246], [7.968, 3.675, 6.627], [6.979, 1.038, 6.919], [7.304, 10.127, 7.74], [1.654, 2.589, 12.684], [5.132, 5.645, 10.395], [7.472, 9.924, 13.573], [4.506, 4.257, 7.874], [0.11, 7.644, 7.859], [5.345, 5.358, 8.787], [6.376, 5.326, 11.421], [3.329, 9.028, 8.186], [9.567, 7.525, 5.478], [6.842, 2.643, 7.255], [8.375, 3.561, 11.262], [0.964, 1.157, 13.135], [4.851, 7.196, 10.564], [7.758, 9.584, 12.022], [3.927, 4.688, 10.962], [6.033, 10.016, 15.662], [5.005, 5.773, 13.606], [4.614, 2.122, 12.787], [6.83, 7.736, 17.071], [0.644, 7.711, 10.338], [10.59, 3.936, 25.481], [5.248, 1.505, 21.303], [2.038, 0.142, 19.879], [10.588, 10.627, 23.955], [5.339, 9.508, 23.668], [8.846, 4.065, 16.228], [5.43, 6.908, 21.33], [5.338, 6.786, 23.469], [5.339, 4.257, 23.659], [7.087, 3.937, 25.478], [3.633, 0.372, 21.938], [8.838, 9.512, 23.663], [7.056, 3.707, 19.275], [7.088, 5.375, 23.949], [10.591, 6.743, 25.421], [10.586, 1.493, 25.432], [0.765, 8.268, 20.714], [1.838, 9.507, 23.664], [8.35, 5.568, 19.379], [5.258, 2.902, 19.704], [1.838, 8.034, 25.052], [3.688, 5.58, 21.806], [3.752, 4.27, 20.134], [8.839, 4.262, 23.666], [5.428, 5.461, 19.728], [8.898, 0.218, 20.04], [3.728, 1.206, 17.561], [5.354, 6.66, 17.969], [5.346, 1.536, 23.471], [8.838, 6.789, 23.466], [3.586, 9.183, 25.483], [7.075, 8.1, 21.625], [0.122, 4.814, 17.698], [9.15, 6.778, 15.843], [6.868, 3.528, 15.757], [1.838, 2.788, 25.057], [8.654, 6.741, 21.289], [5.338, 8.036, 25.055], [10.632, 0.251, 21.886], [6.98, 0.357, 21.802], [10.591, 5.373, 23.949], [3.589, 6.74, 25.424], [1.843, 6.784, 23.466], [10.587, 9.184, 25.48], [3.588, 10.621, 23.954], [7.16, 9.578, 20.136], [7.088, 6.743, 25.424], [7.089, 9.185, 25.481], [8.84, 1.541, 23.472], [1.803, 1.421, 21.427], [1.84, 4.254, 23.662], [7.304, 2.583, 17.56], [3.59, 3.934, 25.48], [3.59, 5.373, 23.95], [8.838, 8.039, 25.051], [5.34, 2.789, 25.054], [3.591, 1.492, 25.424], [9.09, 1.735, 21.35], [1.835, 1.534, 23.474], [7.379, 2.791, 21.012], [7.074, 5.606, 21.803], [7.089, 10.627, 23.956], [3.678, 9.304, 19.423], [0.286, 2.69, 21.186], [1.091, 2.394, 17.564], [8.839, 2.789, 25.058], [3.498, 7.996, 20.973], [5.203, 10.532, 19.953], [7.093, 1.494, 25.432], [2.528, 6.578, 12.84], [10.487, 5.946, 21.824], [1.87, 6.726, 21.425], [10.572, 7.219, 18.115], [8.76, 8.159, 19.742], [3.063, 2.639, 16.598], [7.225, 1.781, 14.916], [10.216, 10.584, 17.859], [9.364, 4.509, 12.821], [9.158, 2.916, 19.125], [10.121, 1.676, 15.437], [1.725, 5.863, 17.879], [3.36, 2.774, 21.306], [1.899, 6.94, 15.997], [8.747, 6.235, 17.498], [7.066, 10.049, 18.155], [4.589, 8.919, 17.473], [3.345, 6.827, 18.471], [3.272, 6.081, 14.646], [4.442, 6.229, 16.166], [3.607, 8.999, 11.908], [8.854, 8.412, 11.803], [3.205, 4.148, 18.196], [6.706, 5.13, 17.409], [5.654, 3.303, 13.086], [7.431, 4.768, 13.97], [9.61, 2.386, 17.303], [2.389, 9.313, 16.113], [0.57, 9.669, 15.114], [1.983, 8.955, 18.198], [10.654, 9.492, 19.332], [1.862, 5.338, 19.973]]}, "run_times": ["melt and quench of 2 cells with the learned potential PET-MAD, 64 runs (173 atoms): 2,969 to 5,810 s each on 4 vCPUs (AMD EPYC, Intel Xeon).", "r²SCAN relaxation in VASP, 127 runs (173 atoms): 1,730 to 6,597 s each on 16 vCPUs (AMD EPYC, Intel Xeon).", "HSE06 single point in VASP, 4 runs (173 atoms): 1,782 to 3,195 s each on 16 vCPUs (AMD EPYC, Intel Xeon).", "r²SCAN relaxation in VASP, with no result as it passed its time limit: 24,004 s on 16 vCPUs (Intel Xeon)."]}